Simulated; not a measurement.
{"formula": "C15H13N3O5", "space_group": "P-1", "property": "electric field gradients and quadrupole couplings", "method": {"name": "r²SCAN+rVV10", "program": "dft", "known_error": "In our tests on 74 crystals, 83 quadrupole couplings of various elements lay typically 10% from the measured ones, and within 25% four times in five, though small ones can be far off."}, "notes": ["The gradients are for atoms at rest. Vzz is the tensor's principal value of largest size. A coupling is the size of eQVzz/h, for the isotope's tabulated quadrupole moment Q (Stone, IAEA, INDC(NDS)-0833, 2021). A site's number counts its element's sites in the structure's order.", "Our tests had no ²H, and no ¹⁴N in a molecule. Where water or a CH₃, NH₃ or NH₄ group turns, a measured coupling is an average, and can be far smaller."], "caution": "Some of these results are doubtful; see the notes after them.", "values": {"sites": {"C1": {"Vzz_1e21_V_per_m2": -1.27, "asymmetry": 0.96}, "C2": {"Vzz_1e21_V_per_m2": 2.88, "asymmetry": 0.42}, "C3": {"Vzz_1e21_V_per_m2": 2.24, "asymmetry": 0.3}, "C4": {"Vzz_1e21_V_per_m2": -1.34, "asymmetry": 1.0}, "C5": {"Vzz_1e21_V_per_m2": 3.2, "asymmetry": 0.17}, "C6": {"Vzz_1e21_V_per_m2": 3.32, "asymmetry": 0.25}, "C7": {"Vzz_1e21_V_per_m2": 2.27, "asymmetry": 0.37}, "C8": {"Vzz_1e21_V_per_m2": 2.16, "asymmetry": 0.34}, "C9": {"Vzz_1e21_V_per_m2": -3.49, "asymmetry": 0.06}, "C10": {"Vzz_1e21_V_per_m2": 3.2, "asymmetry": 0.13}, "C11": {"Vzz_1e21_V_per_m2": 2.79, "asymmetry": 0.28}, "C12": {"Vzz_1e21_V_per_m2": 2.91, "asymmetry": 0.15}, "C13": {"Vzz_1e21_V_per_m2": -3.06, "asymmetry": 0.6}, "C14": {"Vzz_1e21_V_per_m2": 2.37, "asymmetry": 0.14}, "C15": {"Vzz_1e21_V_per_m2": 3.14, "asymmetry": 0.21}, "H1": {"Vzz_1e21_V_per_m2": 2.93, "asymmetry": 0.03, "isotope": "2H", "quadrupole_coupling_size_MHz": 0.203, "highest_NQR_line_MHz": 0.153}, "H2": {"Vzz_1e21_V_per_m2": 2.68, "asymmetry": 0.02, "isotope": "2H", "quadrupole_coupling_size_MHz": 0.185, "highest_NQR_line_MHz": 0.14}, "H3": {"Vzz_1e21_V_per_m2": 2.88, "asymmetry": 0.07, "isotope": "2H", "quadrupole_coupling_size_MHz": 0.199, "highest_NQR_line_MHz": 0.153}, "H4": {"Vzz_1e21_V_per_m2": 2.63, "asymmetry": 0.02, "isotope": "2H", "quadrupole_coupling_size_MHz": 0.182, "highest_NQR_line_MHz": 0.137}, "H5": {"Vzz_1e21_V_per_m2": 2.91, "asymmetry": 0.05, "isotope": "2H", "quadrupole_coupling_size_MHz": 0.201, "highest_NQR_line_MHz": 0.153}, "H6": {"Vzz_1e21_V_per_m2": 2.89, "asymmetry": 0.06, "isotope": "2H", "quadrupole_coupling_size_MHz": 0.2, "highest_NQR_line_MHz": 0.153}, "H7": {"Vzz_1e21_V_per_m2": 2.83, "asymmetry": 0.08, "isotope": "2H", "quadrupole_coupling_size_MHz": 0.196, "highest_NQR_line_MHz": 0.151}, "H8": {"Vzz_1e21_V_per_m2": 2.76, "asymmetry": 0.08, "isotope": "2H", "quadrupole_coupling_size_MHz": 0.191, "highest_NQR_line_MHz": 0.147}, "H9": {"Vzz_1e21_V_per_m2": 2.29, "asymmetry": 0.29, "isotope": "2H", "quadrupole_coupling_size_MHz": 0.158, "highest_NQR_line_MHz": 0.13}, "H10": {"Vzz_1e21_V_per_m2": 2.92, "asymmetry": 0.07, "isotope": "2H", "quadrupole_coupling_size_MHz": 0.202, "highest_NQR_line_MHz": 0.155}, "H11": {"Vzz_1e21_V_per_m2": 3.24, "asymmetry": 0.22, "isotope": "2H", "quadrupole_coupling_size_MHz": 0.224, "highest_NQR_line_MHz": 0.18}, "H12": {"Vzz_1e21_V_per_m2": 3.25, "asymmetry": 0.19, "isotope": "2H", "quadrupole_coupling_size_MHz": 0.224, "highest_NQR_line_MHz": 0.179}, "H13": {"Vzz_1e21_V_per_m2": 2.86, "asymmetry": 0.06, "isotope": "2H", "quadrupole_coupling_size_MHz": 0.198, "highest_NQR_line_MHz": 0.151}, "O1": {"Vzz_1e21_V_per_m2": 13.6, "asymmetry": 0.61, "isotope": "17O", "quadrupole_coupling_size_MHz": 8.42, "highest_NQR_line_MHz": 2.38}, "O2": {"Vzz_1e21_V_per_m2": -22.4, "asymmetry": 0.63, "isotope": "17O", "quadrupole_coupling_size_MHz": 13.9, "highest_NQR_line_MHz": 3.89}, "O3": {"Vzz_1e21_V_per_m2": 20.4, "asymmetry": 0.67, "isotope": "17O", "quadrupole_coupling_size_MHz": 12.6, "highest_NQR_line_MHz": 3.52}, "O4": {"Vzz_1e21_V_per_m2": 19.7, "asymmetry": 0.67, "isotope": "17O", "quadrupole_coupling_size_MHz": 12.2, "highest_NQR_line_MHz": 3.4}, "O5": {"Vzz_1e21_V_per_m2": -22.0, "asymmetry": 0.68, "isotope": "17O", "quadrupole_coupling_size_MHz": 13.6, "highest_NQR_line_MHz": 3.81}, "N1": {"Vzz_1e21_V_per_m2": -9.45, "asymmetry": 0.99, "isotope": "14N", "quadrupole_coupling_size_MHz": 4.67, "highest_NQR_line_MHz": 4.66}, "N2": {"Vzz_1e21_V_per_m2": -10.4, "asymmetry": 0.69, "Vzz_axis": "at 36° to its shortest bond (to C)", "isotope": "14N", "quadrupole_coupling_size_MHz": 5.12, "highest_NQR_line_MHz": 4.72}, "N3": {"Vzz_1e21_V_per_m2": -2.39, "asymmetry": 0.15, "Vzz_axis": "at 61° to its shortest bond (to O)", "isotope": "14N", "quadrupole_coupling_size_MHz": 1.18, "highest_NQR_line_MHz": 0.929}}}, "structure": {"cell": {"a": 6.817, "b": 8.144, "c": 12.654, "alpha": 104.09, "beta": 104.73, "gamma": 93.32}, "sites": [["C", "2i", -0.0059, 0.2872, 0.4085], ["C", "2i", 0.0313, 0.9999, 0.1498], ["C", "2i", 0.0255, 0.2218, 0.5898], ["C", "2i", 0.0342, 0.6844, 0.7936], ["C", "2i", 0.0506, 0.1724, 0.8829], ["C", "2i", 0.0741, 0.7007, 0.1105], ["C", "2i", 0.0852, 0.345, 0.3287], ["C", "2i", 0.1081, 0.8693, 0.855], ["C", "2i", 0.1136, 0.2847, 0.5173], ["C", "2i", 0.1819, 0.8354, 0.4432], ["C", "2i", 0.216, 0.77, 0.6216], ["C", "2i", 0.2443, 0.0425, 0.1836], ["C", "2i", 0.2841, 0.7462, 0.141], ["C", "2i", 0.3038, 0.8305, 0.5487], ["C", "2i", 0.3716, 0.9153, 0.181], ["H", "2i", 0.0089, 0.5685, 0.0833], ["H", "2i", 0.0659, 0.3641, 0.1627], ["H", "2i", 0.1229, 0.219, 0.6713], ["H", "2i", 0.1647, 0.6119, 0.7998], ["H", "2i", 0.2133, 0.2081, 0.9029], ["H", "2i", 0.2493, 0.8826, 0.3855], ["H", "2i", 0.3118, 0.7633, 0.7029], ["H", "2i", 0.3123, 0.1745, 0.2078], ["H", "2i", 0.3473, 0.3856, 0.4899], ["H", "2i", 0.4665, 0.8726, 0.5735], ["H", "2i", 0.4876, 0.5323, 0.3359], ["H", "2i", 0.4507, 0.1319, 0.0263], ["H", "2i", 0.4639, 0.0541, 0.7946], ["O", "2i", 0.3163, 0.3404, 0.5522], ["O", "2i", 0.3319, 0.4734, 0.059], ["O", "2i", 0.355, 0.4666, 0.2899], ["O", "2i", 0.4213, 0.8013, 0.9217], ["O", "2i", 0.4052, 0.3582, 0.8221], ["N", "2i", 0.2715, 0.4196, 0.3682], ["N", "2i", 0.2913, 0.9244, 0.9191], ["N", "2i", 0.4128, 0.6109, 0.1252]], "relaxed_in": "r²SCAN+rVV10", "starting_structure": "a measured one from the Crystallography Open Database"}, "ground_state": {"method": "r²SCAN+rVV10", "program": "dft", "energy_above_hull_meV_per_atom": 397, "magnetic_order": "none"}, "notes_on_the_results": {"notes": ["By Löwdin's projections, N1's p orbital along the axis of Vzz holds 1.49 electrons, and the two across it 1.09 each on average; N2's p orbital along the axis of Vzz holds 1.52 electrons, and the two across it 1.06 each on average; N3's p orbital along the axis of Vzz holds 1.13 electrons, and the two across it 1.06 each on average. These counts move charge from anions to cations, so they compare only between sites with like neighbours, and to about 0.03 electron. In our tests such counts followed large changes of a gradient, but not always those of about 10%.", "Where the asymmetry is near 1, Vzz's sign and axis say little.", "The remaining notes are on the crystal's structure and ground state.", "Its volume ends 7% smaller than in the measured structure from which it began. The calculation leaves out thermal and zero-point expansion.", "In our tests on crystals of molecules, so narrow a gap in r²SCAN+rVV10 was typically 25 to 40% narrower than HSE06's, which may itself be too narrow."]}, "run_times": {"this_property": ["r²SCAN+rVV10 single point with electric field gradients (72 atoms, 72 k-points): 38 s on 16 vCPUs (Intel Xeon).", "r²SCAN+rVV10 single point (72 atoms, 72 k-points): 1.9 min on 16 vCPUs (Intel Xeon).", "Together these used 41 vCPU-minutes."]}}